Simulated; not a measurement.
{"film": "Co", "face": "Co(0001)", "precursor": "Co2(CO)8", "co_reactants": ["chd"], "abbreviations": {"chd": "1,3-cyclohexadiene, C6H8", "C6H6": "benzene, C6H6"}, "about": "A calculated cycle of thermal atomic layer deposition (ALD), in growth on one face of the film itself, so it says nothing of nucleation on another material. Its values are calculated, and use a measurement only where they say so. The precursor and the process may never have been tried, and volatility wasn't calculated. * marks an adsorbed species, (g) a gas and (s) a solid. Formulas show which atoms are joined, and no multiple bonds.", "caveat": "In rev-vdW-DF2's tests of this slab with Cl, CO and an adatom, a finer k-mesh than the energies' moved an energy of adsorption by up to 0.02 eV (1.2%), a wider cell (where the site was the same) by 0.01 eV (0.7%), and more held layers by 0.02 eV (0.9%), where the percentages are of those energies' mean size. r²SCAN+rVV10 makes the clean slab a stronger magnet than rev-vdW-DF2 does (1.80 μB an atom against 1.67), and can stand apart on it: counted from CH₄ and H₂, it puts a C atom 0.67 eV higher, against at most 0.13 on the pure metals without spin.", "series": ["Thermal ALD on Co(0001) with chd, in which the metal's precursor changes", "Thermal ALD on Co(0001) from Co2(CO)8, in which the co-reactant changes", "Thermal ALD from Co2(CO)8 and chd, in which the film or its face changes"], "conditions": "Co2(CO)8 at 10 Pa for 2 s, then chd at 100 Pa for 10 s, each followed by 5 s in vacuum. Single Co(CO)4 units are in equilibrium with larger molecules, which are taken to land as such units with no barrier.", "method": {"slab": "The slab was cut from the crystal at rev-vdW-DF2's lattice (a = 2.478, c = 4.003 Å), and is 6.0 Å thick, with its lowest 50% of atoms held. It's a magnet in rev-vdW-DF2, with up to 1.7 μB on an atom, and the learned potentials that proposed its structures take no spin.", "dft": "Plane-wave PAW DFT in our DFT code. Each adsorbed fragment and each step was calculated alone on a slab about 11 to 14 Å wide. Learned potentials proposed poses and paths, and rev-vdW-DF2 gave the structures and the adsorbates' harmonic vibrations. r²SCAN+rVV10, optB88-vdW and RPBE are single points on those. optB88-vdW is close kin to rev-vdW-DF2, so their agreement shows little. RPBE has no dispersion, and can leave a molecule unbound on those structures, which acts as a false barrier to its landing, so its kinetics means little for bulky precursors.", "network": "The steps were listed by rule: the loss of each ligand, the scissions of small fragments, chosen transfers of H and of ligands, and the ways to volatile products. A step outside that list may be faster. A metal complex or silane that any of our cycles doses is taken only in the pose in which it lands, even where a step makes it on the face. Some have a form that is lower by 0.2 to about 2 eV, so such a step can be far too slow. A larger ligand breaks down only by the one or two routes that a rough search with the learned potential PET-MAD found easiest, and takes H in one order. That choice matters: for one Ru precursor, adding other cycles' carbon fragments cut the growth 7 to 600 times, and the precursor's own deposition thousands of times.", "rates": "Harmonic transition-state theory, on the adsorbates' own modes less a saddle's lowest, with those under 50 cm⁻¹ raised to that, and ideal gases with their full entropy. There's no tunnelling, and equivalent paths count once. Diffusion and a molecule's landing in its adsorbed state are assumed to have no barrier. An atom joins or leaves a solid, with no barrier, as a bare adatom. On a flat face a lone one usually lies well above the solid, so the last ligand may leave more easily at a real step or island. A metal atom can also do so with one of the face's O, as at a kink, and in a further run with one halogen. Either can give etching, which may or may not be real. Where DFT's layers of a compound film's own elements, or of Al or Zn, gather into islands, atoms also pass straight between those and the solids, which can speed etching as well as growth, though a step's values are a lone adatom's. Other atoms first have to leave theirs.", "simulation": "Our own mean-field rate equations, with 15 sites a nm² and nothing fitted to measurements, ran from the clean face for up to 100 cycles. Residues can go on building up for thousands, so even a growth that isn't marked as still changing may later fall, or stop. By-products never return, one with a metal, Si or B but no C or H leaves no faster than its vapour pressure in that functional allows (where it isn't also a reactant, and the calculated solids and 100 Pa of O2 can make it up; RPBE's is often many powers of ten above the others', and can give false etching), and the face keeps its structure. In a cycle, residues stay on top and block the face, and a solid that their chemical potentials favour is only noted. The precursor was also run by itself, on the steps that all its cycles on this face share, and once more with its metal's carbides, nitrides, oxides and phosphides free to grow and one atomic layer of the film within reach. Any carbon of its own can also become graphite, with no barrier, in a third such run, and in no other. In those three its own O, and its N except on a nitride, are crowded as its other fragments are. No other solid has a surface of its own, so the model can miss the growth of an oxide that ends a real window. The cycles ended sooner only where they repeated exactly, or were very slow to integrate. Any others are marked as still changing if their deposit varied by over 5% plus 0.005 atoms a nm² in the last 30, unless they swing. A swing's mean can depend on the time steps. Bare foreign adatoms that are under 1e-20 a site name no solid, unless the face also holds islands of them, or bare carbon chains.", "crowding": "A fragment's binding weakens as in DFT's layers of it, or of one with the same two or more atoms other than H, and steeply beyond the densest, which a small cell can make too sharp for a large ligand. Any other, and NH3, is raised by the layer's spreading pressure times its van der Waals footprint, and if it's volatile by at most its binding. Any attraction in DFT's layers is left out, unless single atoms gather into islands. A gas with a calculated vapour pressure counts as volatile above 1e-4 Pa, a sharp switch that can itself start or stop the growth. Only this cycle's own layers lend their curves, so another cycle on this face may crowd the same fragment differently. A molecule that may lie on top of the layer takes almost no room, so one that evaporates slowly can pile up past a layer. A metal complex's saddle is raised as its reactants are, and any other by the mean of its two sides. There are no hydrogen bonds between unlike species, so NH3 and H2O are hindered too much. In 5678 of our rev-vdW-DF2 calculations of a fragment or a saddle in a layer of another, made after this rule was chosen, the mean rise was 0.52 eV, and 0.80 eV by this rule, whose mean error was 0.50 eV (77% of the rises' mean size). 40% of those layers were of O, CO, Cl or F, and 75% on pure metals. A full layer can jam, since a step's products need their whole size in it, which can give a false lack of growth. Growth can be very sensitive to those sizes: making one residue 7% smaller cut one cycle's a hundredfold, and giving fragments that differ only in H their own sizes, in place of one, moved some onsets by over 200 K, in several functionals alike. The model also assumes that H crowds only H, that bare metal atoms crowd only each other, that a co-reactant's own O, N, halogen, Si, B, Al or Zn species crowd only each other (but for O beside a halide or oxide precursor), and that all the rest crowd each other. In DFT's layers those groups do crowd each other. The assumption stands in for a real layer's defects and for reactions on top of it, so the groups' amounts can add up to more than a real face holds. One further run has a single group. Where a layer was calculated in two cells, and its lone fragment binds more strongly in the wider one than in the narrower, that gain is left out, as is any smaller repulsion."}, "checks_against_measurements": ["This model missed our pass mark against published processes (70% of each outcome right, and temperatures within 50 K, better than guessing their median and 75% in order). So did an earlier version, whose cases guided its changes. It ran at its own doses, on flat faces, and is fitted to no case, but wasn't built blind to any. Growth counted, self-limited or not, at any temperature that the paper tried, unless one foreign solid stayed favoured. The figures are rev-vdW-DF2's. Its new cases are too few for a pass. Of 6 processes that grew the metal, it grew it in 3, but all of those are just old cases with one more dose. In 6 that grew an oxide or a nitride, it grew no metal, but nothing else either. For 7 precursors, its temperatures of decomposition were a mean 219 K from the published ones (42% of the absolute temperature; +162 K with its sign), or 120 K (23%; +40 K) if their carbon can become graphite, against 85 K for guessing their median. Many of the published ones are only upper bounds, and one is disputed. On the old cases, which are no test of the changes, it grew the metal in 19 of the 24 that did (RPBE in 4, and rev-vdW-DF2 in 2 if every adsorbate crowds every other), and wrongly in 3 of the 11 that didn't. It was off by 78 K (16%; +58 K) in 18 lowest reported temperatures of growth, against 47 K for guessing, and by 267 K (50%; +255 K) in 8 of decomposition, or 126 K (24%; +37 K) with graphite, against 86 K. Temperatures outside 50 to 650 °C count as those ends, and without graphite 9 of the 15 precursors didn't decompose below 650 °C. Most of the processes that grew the metal burn the ligands of Ru, Rh or Ir, and none confirms the model's growth from a chloride, or of a silicide or an aluminide.", "The model also missed our pass mark on published processes for Co, Cu, Ni, Pt, W and four nitrides, with no silicide or aluminide among them. They were listed beforehand, but the model was then changed after runs on closely related cycles, and a few weren't calculated. In rev-vdW-DF2 it grew the metal in 13 of 15 that did (7 if every adsorbate crowds every other, and 4 in RPBE), though two of those were only a Cu precursor's own decomposition. The count stayed at 13 until more of nitrogen's steps were added, which made it 14, but that came after these results had been seen, so the gain is no test. It grew the metal in just 2 of 12 more that had been set aside as poorer tests. It grew a conducting nitride in 2 of 10 that did, and only from 450 °C. Of 28 that gave an oxide, another nitride or nothing, it wrongly grew the conductor in 11 (4 with that crowding), and nothing in 14. With O₂ or O₃ as the only co-reactant, all 12 processes of Co, Cu, Ni and W really gave oxides, but it gave the metal in 7. It was off by a mean 122 K (23% of the absolute temperature; +89 K with its sign) in 11 lowest reported temperatures of growth, most of all on the nitrides, against 79 K for guessing their median. In 11 temperatures of decomposition, many only bounds and none on Cu or Ni, it was off by 264 K (51%; +264 K), or 135 K (26%; +84 K) with graphite, against 66 K. Those figures count as 650 °C the 2 that didn't grow below that, and the 7 that didn't decompose (1 with graphite).", "Against the tabulated enthalpies of 26 whole reactions of 12 precursors (halides, carbonyls and RuO₄), for each molecule of precursor, the mean absolute error was 1.57 eV (47% of the mean size) in rev-vdW-DF2, 1.59 (47%) in r²SCAN+rVV10, 1.94 (57%) in optB88-vdW and 1.76 (52%) in RPBE. Every one was too far uphill in every method, so the methods' spread doesn't show this error. VASP repeated three of them in all but RPBE, and was a further 0.05 to 0.36 eV uphill (2% to 13% of the error). In rev-vdW-DF2, 93 differences between them of over 0.3 eV (5.1 on average) were 15% off, and 95% had the right sign. So rev-vdW-DF2 missed our pass mark (0.5 eV and 15%). For 3 that burn two precursors' ligands, the mean absolute error was 5.53 eV (8.9% of the mean size) in rev-vdW-DF2, 4.46 (7.1%) in r²SCAN+rVV10, 5.67 (9.1%) in optB88-vdW and 4.88 (7.8%) in RPBE. So rev-vdW-DF2 missed our pass mark (the same).", "Against 15 barriers of small molecules on Ru, Rh, Ir and NiAl, derived from measurements (three are those of functionals that match molecular beams, one of them RPBE), the mean absolute error was 0.41 eV (46% of the mean size) in rev-vdW-DF2, 0.50 (55%) in r²SCAN+rVV10, 0.35 (39%) in optB88-vdW and 0.16 (18%) in RPBE. On average rev-vdW-DF2 put the 7 from the gas 0.56 eV (77%) too low, the 5 splittings on the surface 0.29 eV (31%) too low and the 3 recombinations 0.28 eV (22%) too high. In rev-vdW-DF2, 29 differences between them of over 0.2 eV (0.87 on average) were 58% off, and 86% had the right sign. So rev-vdW-DF2 missed our pass mark (0.2 eV and 25%, with differences under 50% off and 85% right in sign). RPBE met it. Trends between faces are barely tested. No measured case had a halogen, a precursor or a large ligand, or was on Mo or a silicide.", "Against 9 binding energies of H, O and small molecules on Ru, Rh and Ir, derived from measurements, the mean absolute error was 0.33 eV (29% of the mean size) in rev-vdW-DF2, 0.49 (43%) in r²SCAN+rVV10, 0.33 (29%) in optB88-vdW and 0.29 (25%) in RPBE. In rev-vdW-DF2, all of them were too strong. RPBE's error is mostly that of NH₃ and two alkanes, which it binds too weakly or not at all. In rev-vdW-DF2, 7 differences between them of over 0.2 eV (0.61 on average) were 25% off, and 100% had the right sign. So rev-vdW-DF2 missed our pass mark (0.2 eV and 25%, with differences under 50% off and 85% right in sign). Trends between faces are barely tested. No measured case had a halogen, a precursor or a large ligand, or was on Mo or a compound."], "this_network": {"fragments": 62, "steps": {"with a saddle": 84, "with no saddle on their lowest proposed path": 2, "with an estimated top": 1}, "layers": 10}, "how_steps_are_given": "Each functional's list is the reaction energy and the barrier (electronic, in eV), and log10 of the rate constant per second at 200, 300 and 400 °C. All are for the bare face, and count from reactants that lie apart, so crowding changes them. A rate is the constant times each reactant's coverage, and a landing's is for one site at its dose's pressure. The bonds and the prefactor are rev-vdW-DF2's, and the prefactor goes with the electronic barrier at 300 °C. The lists of fastest steps rank only scissions, chosen transfers and desorption, and not additions or most other reverse steps, which may be faster.", "cycle": {"simulation": "rev-vdW-DF2's at 50 °C", "outcome": "unlimited growth", "its last cycle's balance for each Co atom, to two figures, without traces but with side reactions, which an endless supply of gas can make huge": "0.5 Co2(CO)8(g) + 6.7e+06 chd(g) → Co(s) + 34 cyclo[CH2CH2CH2CH2CHCH](g) + 6.7e+06 C6H6(g) + 4 CO(g) + 6.7e+06 H2(g)", "route": "One closed route along that cycle's net flows, for one unit of Co. Others run beside it, so its net reaction needn't be the balance. On balance this route takes up no chd.", "net": {"reaction": "1/2 Co2(CO)8(g) → Co(s) + 4 CO(g)", "electronic energy, and free energy at 200, 300 and 400 °C with each gas at 1 bar, in eV": {"rev-vdW-DF2": [3.22, 0.56, 0.05, -0.44], "r²SCAN+rVV10": [3.19, 0.53, 0.03, -0.47], "optB88-vdW": [3.13, 0.47, -0.04, -0.53], "RPBE": [2.66, 0.0, -0.51, -1.01]}, "agreement": "The functionals disagree on the sign at 300 °C, where they differ by up to 0.56 eV, or 356% of its mean size.", "by_other_methods": {"about": "Enthalpy at 298 K, partly from measurement. The gases and the solid's free atoms are in each method, in Gaussians, with rev-vdW-DF2's vibrations. The atoms condense by their elements' measured enthalpies of sublimation (CRC Handbook, 2000), and a compound forms from its elements in rev-vdW-DF2. It has no spin–orbit coupling, whose lowering of a heavy atom would put deposition further downhill. No rate or simulation uses it. Against the tabulated enthalpies of 12 reductions of gaseous halides and oxides by H₂, the mean absolute error was 0.46 eV (20% of the mean size) in ωB97M-V, 0.55 (23%) in ωB97M(2) and 0.35 (15%) in CCSD(T). So ωB97M-V missed our pass mark (0.5 eV and 15%). On the 26 reactions by which the slabs' methods were checked, the mean absolute error was 0.72 eV (21% of the mean size) in ωB97M-V, 0.85 (25%) in ωB97M(2) and 0.32 (9.4%) in CCSD(T). On the 3 that burn ligands, the mean absolute error was 1.68 eV (2.7% of the mean size) in ωB97M-V, 1.68 (2.7%) in ωB97M(2) and 0.32 (2.1%) in CCSD(T) (on the 1 that gave a value). No scored case had Rh or Ir. The double hybrid ωB97M(2) can break down on Ni and Co complexes: it gives 4.0 eV for Ni(CO)4 → Ni + 4 CO, over twice CCSD(T)'s 1.9. No scored case had Co.", "enthalpy_at_25_°C_eV": {"ωB97M-V": 0.33, "ωB97M(2)": 4.22}}}, "doses": [{"dose": "Co2(CO)8", "sum": "1/2 Co2(CO)8(g) → Co(s) + 4 CO(g)", "steps": [{"step": "Co2(CO)8(g) → 2 Co(CO)4*", "times": "1/2", "rev-vdW-DF2": [-5.56, 0.0, 3.6, 2.5, 0.4], "r²SCAN+rVV10": [-5.48, 0.0, 2.9, 0.5, -1.3], "optB88-vdW": [-5.08, 0.0, 3.5, 2.0, -0.1], "RPBE": [-1.24, 0.0, -2.9, -4.4, -5.5]}, {"step": "Co(CO)4* → Co(CO)3* + CO*", "note": "In DFT further bonds parted beyond its top.", "rev-vdW-DF2": [-0.08, 10.7, 11.2, 11.5], "r²SCAN+rVV10": [-0.14, 0.13, 11.9, 12.2, 12.3], "optB88-vdW": [-0.14, 0.21, 11.0, 11.4, 11.7], "RPBE": [-0.46, 0.06, 12.6, 12.8, 12.9], "bonds_at_the_saddle": "Co–O 2.48 Å", "log10_prefactor": 13.3}, {"step": "Co(CO)3* → Co(CO)2* + CO*", "rev-vdW-DF2": [-0.14, 0.1, 11.4, 11.6, 11.7], "r²SCAN+rVV10": [0.16, 0.31, 9.2, 9.8, 10.2], "optB88-vdW": [-0.13, 0.18, 10.6, 10.9, 11.1], "RPBE": [-0.21, 0.3, 9.3, 9.9, 10.2], "bonds_at_the_saddle": "Co–O 2.38 Å", "log10_prefactor": 12.5}, {"step": "Co(CO)2* → Co(CO)* + CO*", "rev-vdW-DF2": [0.17, 0.28, 10.3, 10.8, 11.2], "r²SCAN+rVV10": [0.16, 0.21, 11.1, 11.4, 11.7], "optB88-vdW": [0.18, 0.29, 10.2, 10.7, 11.1], "RPBE": [0.16, 0.26, 10.4, 10.9, 11.3], "bonds_at_the_saddle": "Co–O 3.15 Å", "log10_prefactor": 13.2}, {"step": "Co(CO)* → Co* + CO*", "rev-vdW-DF2": [-0.07, 0.08, 11.8, 12.0, 12.1], "r²SCAN+rVV10": [-0.07, 0.04, 12.2, 12.3, 12.4], "optB88-vdW": [-0.1, 0.05, 12.1, 12.2, 12.3], "RPBE": [-0.18, 0.0, 13.0, 12.9, 12.9], "bonds_at_the_saddle": "Co–O 2.92 Å", "log10_prefactor": 12.7}, {"step": "CO* → CO(g)", "times": "4", "rev-vdW-DF2": [1.79, 1.79, -2.8, 0.4, 2.6], "r²SCAN+rVV10": [1.69, 1.69, -1.8, 1.2, 3.3], "optB88-vdW": [1.71, 1.71, -2.0, 1.0, 3.2], "RPBE": [1.22, 1.22, 3.2, 5.3, 6.8], "log10_prefactor": 16.1}, {"step": "Co* → Co(s)", "reaction_energy_eV": {"rev-vdW-DF2": -1.03, "r²SCAN+rVV10": -0.95, "optB88-vdW": -0.98, "RPBE": -0.94}}]}]}, "competing_reactions": {"fastest_steps_of_each_reactant_and_ligand": {"Co(CO)4*": [{"step": "Co(CO)4* → Co(CO)3* + CO*", "values": "as above"}, {"step": "Co(CO)4* → Co(CO)4(g)", "rev-vdW-DF2": [3.64, 3.64, -18.9, -12.1, -7.3], "r²SCAN+rVV10": [3.48, 3.48, -17.2, -10.7, -6.2], "optB88-vdW": [3.37, 3.37, -16.0, -9.7, -5.3], "RPBE": [1.08, 1.08, 8.4, 10.4, 11.8], "log10_prefactor": 19.9}], "chd*": [{"step": "chd* → cyclo[CH2CHCHCHCHCH]* + H*", "rev-vdW-DF2": [-0.52, 0.12, 12.6, 12.7, 12.7], "r²SCAN+rVV10": [-0.55, 0.08, 13.0, 13.0, 13.0], "optB88-vdW": [-0.48, 0.2, 11.8, 12.0, 12.2], "RPBE": [-0.37, 0.25, 11.3, 11.6, 11.8], "bonds_at_the_saddle": "C–H 1.39 Å", "log10_prefactor": 13.8}, {"step": "chd* → cyclo[CCHCH2CH2CHCH]* + H*", "rev-vdW-DF2": [0.2, 0.65, 7.7, 8.7, 9.4], "r²SCAN+rVV10": [0.28, 0.76, 6.4, 7.7, 8.5], "optB88-vdW": [0.22, 0.69, 7.2, 8.3, 9.1], "RPBE": [0.22, 0.68, 7.3, 8.4, 9.1], "bonds_at_the_saddle": "C–H 1.70 Å", "log10_prefactor": 14.4}, {"step": "chd* → chd(g)", "rev-vdW-DF2": [1.77, 1.77, -1.0, 2.3, 4.5], "r²SCAN+rVV10": [1.9, 1.9, -2.4, 1.1, 3.6], "optB88-vdW": [1.6, 1.6, 0.7, 3.7, 5.8], "RPBE": [-0.02, 0.0, 13.0, 13.1, 13.1], "log10_prefactor": 17.8}], "CO*": [{"step": "CO* → CO(g)", "values": "as above"}, {"step": "CO* → C* + O*", "rev-vdW-DF2": [0.54, 2.28, -11.9, -7.7, -4.8], "r²SCAN+rVV10": [0.79, 2.39, -13.0, -8.7, -5.6], "optB88-vdW": [0.55, 2.31, -12.1, -7.9, -5.0], "RPBE": [0.97, 2.62, -15.5, -10.7, -7.3], "bonds_at_the_saddle": "C–O 1.80 Å", "log10_prefactor": 12.4}]}, "the_precursor_alone": {"about": "One dose and purge of the precursor on the clean face at 400 °C, in rev-vdW-DF2's simulation.", "gases_given_off_less_taken_up_per_nm2": {"CO(g)": 620000, "Co(CO)4(g)": -160000, "Co2(CO)8(g)": -81}, "left_on_each_nm2": {}, "one_of_its_routes": "Co(CO)4(g) → Co(s) + 4 CO(g)", "steps": [{"step": "Co(CO)4(g) → Co(CO)4*", "rev-vdW-DF2": [-3.64, 0.0, 2.8, 3.7, 3.7], "r²SCAN+rVV10": [-3.48, 0.0, 3.7, 3.7, 3.7], "optB88-vdW": [-3.37, 0.0, 3.1, 3.7, 3.7], "RPBE": [-1.08, 0.0, 3.8, 3.7, 3.7]}, {"step": "Co(CO)4* → Co(CO)3* + CO*", "values": "as above"}, {"step": "Co(CO)3* → Co(CO)2* + CO*", "values": "as above"}, {"step": "Co(CO)2* → Co(CO)* + CO*", "values": "as above"}, {"step": "Co(CO)* → Co* + CO*", "values": "as above"}, {"step": "CO* → CO(g)", "times": "4", "values": "as above"}, {"step": "Co* → Co(s)", "values": "as above"}]}, "by_thermodynamics": {"about": "Each reactant's most favourable overall reaction by itself or with the film, whatever its rate, among the calculated solids and this network's gases, by rev-vdW-DF2's free energy at 300 °C.", "Co2(CO)8": {"reaction": "Co(CO)4(g) → Co(s) + 2 C(s) + 2 CO2(g)", "electronic energy, and free energy at 200, 300 and 400 °C with each gas at 1 bar, in eV": {"rev-vdW-DF2": [-2.71, -2.78, -2.8, -2.82], "r²SCAN+rVV10": [-2.86, -2.93, -2.95, -2.97], "optB88-vdW": [-2.55, -2.62, -2.65, -2.67], "RPBE": [-2.08, -2.15, -2.17, -2.19]}, "agreement": "The functionals agree on the sign at 300 °C, where they differ by up to 0.78 eV, or 30% of its mean size."}, "chd": {"reaction": "chd(g) → 4 C(s) + 2 CH4(g)", "electronic energy, and free energy at 200, 300 and 400 °C with each gas at 1 bar, in eV": {"rev-vdW-DF2": [-2.61, -3.19, -3.29, -3.38], "r²SCAN+rVV10": [-2.76, -3.33, -3.44, -3.53], "optB88-vdW": [-2.65, -3.22, -3.32, -3.42], "RPBE": [-2.14, -2.71, -2.81, -2.91]}, "agreement": "The functionals agree on the sign at 300 °C, where they differ by up to 0.63 eV, or 20% of its mean size."}}, "decomposition_in_the_gas": {"method": "Single points in Gaussian bases in our DFT code, on PBE0-D3(BJ) structures, for the single steps that a search with the learned potential OrbMol-v2 found likeliest. Saddles have transition-state theory's rates, and bonds that break without one a ceiling, from rejoining at every collision. The rates are for 10 Pa of the vapour in 100 Pa of N2, and are forward ones alone, so less is lost where the products rejoin. Surfaces, chains and routes of several steps aren't counted, and can be far faster. Against 5 measured rates of silanes' and aluminium alkyls' eliminations at high pressure, the rates were off by a mean factor of 18.1 in ωB97M-V, 19.8 in PBE0-D3(BJ) and 86.0 in r²SCAN-D4. As free-energy barriers, in ωB97M-V, 8 differences between them of over 0.2 eV (0.68 on average) were 29% off, and 100% had the right sign. So ωB97M-V missed our pass mark (tenfold, with differences under 50% off and 85% right in sign). No transition metal's rate was checked, nor the slowing at low pressure. These rates aren't in the simulation.", "Co2(CO)8": {"fastest_at_400_°C": "Co(CO)4 → Co(CO)3 + CO", "doubts": ["Some of these results are doubtful; see the notes after them."], "log10 of a ceiling on the calculated channels' forward rate per second at 200, 300 and 400 °C": {"ωB97M-V": [3.9, 5.0, 5.7], "PBE0-D3(BJ)": [2.6, 4.2, 5.1], "r²SCAN-D4": [4.0, 2.8, 4.0], "ωB97M(2)": [-4.2, -0.1, 2.8], "CCSD(T)": [4.8, 3.4, 4.5]}, "note": "The rate also counts the bridged molecule's own channels, which fade as it splits, so it can fall with temperature.", "notes_on_the_results": {"doubts": ["ωB97M-V's energy of Co(CO)4 → Co(CO)3 + CO is 36 kJ/mol below CCSD(T)'s 147 (both electronic), so the main value is unsure.", "The energy of Co(CO)4 → Co(CO)3 + CO by ωB97M(2) lies 40 kJ/mol outside the other functionals' 111 to 160 (all electronic). Either side may be wrong."]}}, "chd": {"fastest_at_400_°C": "chd → cyclo[CH2CHCHCHCHCH] + H", "doubts": ["A molecule with a ring or a multiple bond often falls apart fastest by a shift of hydrogen, a retro-ene step or its ring's opening, which the total lacks."], "log10 of a ceiling on the calculated channels' forward rate per second at 200, 300 and 400 °C": {"ωB97M-V": [-17.9, -11.9, -7.6], "PBE0-D3(BJ)": [-15.8, -10.2, -6.2], "r²SCAN-D4": [-14.8, -9.3, -5.4], "ωB97M(2)": [-18.4, -12.3, -7.9], "CCSD(T)": [-18.5, -12.3, -8.0]}}}}, "simulated_growth": {"about": "Simulated every 25 °C. Growth is the metal's atoms a nm² in the last cycle, and counts from 0.15. It's unlimited, as in chemical vapour deposition, if it's over 30 or if a dose of the precursor by itself still deposits over a quarter as much after 200 to 1,900 s of it, on the shared steps, which lack any traps or routes that this cycle's add. That deposit may then still be changing, by tenfold or more. What one reactant deposits otherwise is named at about that share, and etching is a net loss of the metal. Such rates assume an endless supply of gas. Self-limited growth needn't be saturated, since the cycle may clear the residues that stop a reactant by itself. A window is where growth is self-limited, the metal's share of the deposit is within 9 at.% of the film's, the precursor doesn't go on depositing with its residues, and no foreign solid is named. One is named only if it's favoured at the end of every dose (in unlimited growth, of the precursor's), among the elements and the incomplete set of compounds, nearly all binary, that were calculated. The face also has to hold over one atom a nm² of each of its foreign elements, even if only in whole ligands, so a solid may be favoured within a window too. Of several, the one that gains most for each of its atoms is named, though another may be more stable. Where the cycles swing, and no solid passes that test in all of them, one that passes it in over half of them is named. All four functionals put every checked deposition from a halide, a carbonyl or RuO4 too far uphill, by about half of its enthalpy's mean size, so a lack of growth, or etching, may be false even where they agree.", "doubt": "With no Hubbard U, rev-vdW-DF2 forms CoO from its elements with a static energy of -1.58 eV, 32% less in size than r²SCAN+rVV10's -2.33, so it may miss an oxide. The precursor's carbon has no sink in the model's main runs, so any that stays shuts the face, and limits the growth by assumption. A lack of deposition by the precursor alone, or a window's upper end, is therefore no sign that it's stable. In the other limit, if its carbon can also become graphite with no barrier, which may be too easy, the precursor alone first goes on depositing at 50 °C in rev-vdW-DF2. Only bare C atoms and chains become graphite, so any other fragments can jam the face, and delay that by over 100 K. Near or below the simulated amounts of C*, DFT's layers rebuild the face or react, so their saturation is unsure, and a real face may go on reacting.", "rev-vdW-DF2": {"outcomes": {"50 °C": "unlimited growth", "75 to 200 °C": "unlimited growth, with solid C favoured", "225 to 600 °C": "no growth of Co, with solid C favoured", "625 °C": "unlimited growth, with solid C favoured", "650 °C": "no growth of Co, with solid C favoured"}, "°C": [100, 150, 200, 250, 300, 350, 400], "Co in a cycle": [28, 93, 940, 0, 0, 0, 0], "Co from the precursor alone, with no sink for its carbon": [28, 1100, 19000, 160000, 170000, 160000, 160000], "Co from the precursor alone, if its residues can form solids, and its carbon graphite, with no barrier": [28, 1100, 19000, 160000, 170000, 160000, 160000], "still_changing_in_the_last_cycle": "125 °C", "where_the_layer_swings_from_cycle_to_cycle_so_that_the_last_ones'_mean_is_given": "475 to 650 °C", "C left in broken ligands by its first dose": [0, 0, 0, 0, 0, 0, 0]}, "r²SCAN+rVV10": {"outcomes": {"50 to 100 °C": "unlimited growth", "125 to 650 °C": "unlimited growth, with solid C favoured"}, "°C": [100, 150, 200, 250, 300, 350, 400], "Co in a cycle": [72, 2500, 32000, 170000, 170000, 160000, 160000], "Co from the precursor alone, with no sink for its carbon": [72, 2600, 39000, 170000, 170000, 160000, 160000], "Co from the precursor alone, if its residues can form solids, and its carbon graphite, with no barrier": [72, 2600, 39000, 170000, 170000, 160000, 160000], "still_changing_in_the_last_cycle": "175 °C", "C left in broken ligands by its first dose": [0, 0, 0, 0, 0, 0, 0]}, "optB88-vdW": {"outcomes": {"50 °C": "unlimited growth", "75 to 225 °C": "unlimited growth, with solid C favoured", "250 to 650 °C": "no growth of Co, with solid C favoured"}, "°C": [100, 150, 200, 250, 300, 350, 400], "Co in a cycle": [89, 1800, 29000, 0, 0, 0, 0], "Co from the precursor alone, with no sink for its carbon": [90, 3000, 46000, 190000, 170000, 160000, 160000], "Co from the precursor alone, if its residues can form solids, and its carbon graphite, with no barrier": [90, 3000, 46000, 190000, 170000, 160000, 160000], "still_changing_in_the_last_cycle": "150 to 175 °C", "C left in broken ligands by its first dose": [0, 0, 0, 0, 0, 0, 0]}, "RPBE": {"outcomes": {"50 to 650 °C": "unlimited growth, with solid C favoured"}, "°C": [100, 150, 200, 250, 300, 350, 400], "Co in a cycle": [2300, 23000, 100000, 160000, 170000, 150000, 83000], "Co from the precursor alone, with no sink for its carbon": [2300, 23000, 110000, 160000, 170000, 160000, 140000], "Co from the precursor alone, if its residues can form solids, and its carbon graphite, with no barrier": [2300, 23000, 110000, 160000, 170000, 160000, 140000], "still_changing_in_the_last_cycle": "375 to 450 °C", "C left in broken ligands by its first dose": [0, 0, 0, 0, 0, 0, 0]}, "rev-vdW-DF2, if every adsorbate crowds every other": {"50 °C": "unlimited growth", "75 to 250 °C": "unlimited growth, with solid C favoured", "275 to 425 °C": "no growth of Co, with solid C favoured", "450 to 650 °C": "unlimited growth, with solid C favoured"}}, "one_simulated_cycle": {"about": "Cycle 21 of rev-vdW-DF2's simulation at 50 °C, on each nm². Only the largest amounts are given.", "doses": [{"dose": "Co2(CO)8", "gases_given_off_less_taken_up": {"CO(g)": 1.1, "H2(g)": 0.72, "Co2(CO)8(g)": -0.13}, "left_after_its_purge": {"CO*": 9.4, "H*": 2.9}}, {"dose": "chd", "gases_given_off_less_taken_up": {"chd(g)": -1800000, "C6H6(g)": 1800000, "H2(g)": 1800000, "cyclo[CH2CH2CH2CH2CHCH](g)": 9.1}, "left_after_its_purge": {"CO*": 9.4, "H*": 4.3}}]}, "simulated_window_up_to_400_°C": {"rev-vdW-DF2": "none", "r²SCAN+rVV10": "none", "optB88-vdW": "none", "RPBE": "none", "agreement": "No functional has one.", "rev-vdW-DF2, if every adsorbate crowds every other": "none"}}